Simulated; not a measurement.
{"formula": "V2MnAl", "space_group": "Immm", "property": "optical response and colour of a metal", "method": {"name": "r²SCAN", "program": "dft", "known_error": "In our tests on 21 metals, its reflectance near 633 nm missed the measured one by 4 percentage points in the median, but by 19 to 28 in copper, TiN and AuAl₂, and in an earlier test by 38 in VN."}, "notes": ["The spectrum is that of independent particles, without local fields or spin–orbit coupling. The free electrons' damping isn't calculated, but taken as 0.1 eV. The transitions between bands are smeared by 0.1 eV, and their lifetimes, which would smooth peaks and dips, are left out.", "A reflectance is a flat surface's at normal incidence, and the colour is that of its mirror reflection in daylight. They and ε are means over polarisations. The film is free-standing and has that mean ε, and the sunlight is AM1.5G. The sphere is far smaller than the wavelength, and a value for a range is a mean over photon energy.", "These are the figures of the magnetic order that is given, and can change much with that order. The plasma energy and colour can be far off if the moments are false.", "The lowest plasmon is taken as the first energy at which ε₁ rises through zero with an ε₂ under 2, or under 5 if that zero is sharp. The strongest peak of energy loss can lie far higher. Over 8 eV ε₁ often grazes zero, so the plasmon can be many eV wide, and another zero could have counted. Its energy hasn't been tested against measurement.", "The remaining notes are on the crystal's structure and ground state.", "r²SCAN can give a metal moments that are too large, or that the real one lacks, and can choose the wrong order."], "structure": {"cell": {"a": 3.06, "b": 4.208, "c": 8.484}, "sites": [["V", "4i", 0, 0, 0.2386], ["Mn", "2b", 0, 0.5, 0.5], ["Al", "2d", 0.5, 0, 0.5]], "relaxed_in": "r²SCAN", "starting_structure": "a calculated one from the Alexandria database"}, "values": {"unscreened_plasma_energy_of_free_electrons_eV": 3.27, "least_unscreened_plasma_energy_over_polarisations_eV": 1.97, "polarisation_of_plasmon_and_onset": "along a", "lowest_plasmon_eV": 16.8, "interband_onset_eV": null, "reflectance_percent": {"450 nm": 56, "550 nm": 56, "633 nm": 54, "650 nm": 54}, "permittivity_at_633_nm": {"ε1": 12, "ε2": 28}, "interband_ε2": {"0.5 eV": 39, "0.75 eV": 24, "1 eV": 19, "1.25 eV": 18, "1.5 eV": 24, "2 eV": 28, "3 eV": 20, "5 eV": 8.4}, "colour_CIELAB": {"L*": 79, "a*": -1, "b*": 0, "C*": 1}, "sunlight_absorbed_by_an_opaque_piece_percent": 45, "daylight_through_a_10_nm_film_percent": 15, "width_of_hyperbolic_range_eV": 0.0, "absorption_of_a_small_sphere_in_water_um2_per_um3": {"400 to 700 nm": 10, "700 to 1350 nm": 4.0}, "mean_interband_ε2_from_800_to_2500_nm": 23}, "ground_state": {"method": "r²SCAN", "program": "dft", "energy_above_hull_meV_per_atom": 53, "magnetic_order": "antiferromagnetic"}, "notes_on_the_results": {"notes": ["The free electrons' plasma energy is 3.27 eV (4.5 along a, 2.8 along b and 2.0 along c). The plasmon is given for light polarised along a, where the crystal conducts best. That polarisation's ε₁ first rises through zero at 1.18 eV, but with an ε₂ of 19 that is too damped to count as a plasmon. The lowest zero that is sharp, or has little loss, is the plasmon at 16.80 eV.", "Up to 8 eV, the mean ε₂ of the transitions between bands has local peaks of 29 at 2.2 eV and 6.7 at 7.2 eV. For light polarised along a, the ε₂ of the transitions between bands is already over 1 at 0.3 eV, the lowest energy that is looked at, so no onset is given. A clear window, in which it stays under 1 just above the plasmon, is looked for only where the plasmon lies under 5 eV.", "At 633 nm, depending on the polarisation, it reflects 51% along a, 55% along b and 58% along c, a contrast of 7 points.", "The absorption of a small sphere of it in water has no strong, clear peak between 0.5 and 5 eV, but rises to 64 μm² per μm³ by 5 eV. The sphere's plasmon needs ε₁ near −3.5 and a small ε₂.", "From 2.31 eV to 3.25 eV, ε₁ is negative for one polarisation and positive for another, and that is the widest of several such stretches. But to count as hyperbolic it has to be larger in size than ε₂ in both, and no such range is 0.05 eV wide. Within that stretch it comes nearest at 2.58 eV, where ε is 3.7 + 23i along a, 3.8 + 29i along b and −3.9 + 25i along c."]}, "run_times": {"this_property": ["r²SCAN single point with independent-particle optics (8 atoms, 800 k-points, 400-point k-mesh for the optics, 110 bands, k·p interpolation between the k-points, spin-polarised): 58 s on 16 vCPUs (AMD EPYC)."]}}